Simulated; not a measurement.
{"formula": "Hf5TaN6", "space_group": "C2/m", "property": "plasma frequency and Fermi velocity", "method": {"name": "r²SCAN", "program": "The DFT code and BoltzTraP2 26.3.1", "known_error": "In our tests on 28 metals, its plasma frequencies missed the measured ones by 13% in the median and were mostly too high, most of all in the magnets Fe and FeSn, at 1.7 and 2.6 times the measured."}, "notes": ["BoltzTraP2 interpolated the bands from 9462 irreducible k-points. The sums over the Fermi surface are at 300 K, without spin–orbit coupling. The plasma frequency is Drude's, unscreened. All electrons are taken to have one mean free path λ, which isn't calculated. Correlations that make electrons heavier are left out."], "values": {"plasma_frequency_eV": 6.95, "rms_fermi_velocity_1e5_m_per_s": 8.19, "resistivity_times_mean_free_path_1e-16_ohm_m2": 8.94, "lowest_plasma_frequency_eV": 6.73, "highest_plasma_frequency_eV": 7.32, "resistivity_times_mean_free_path_along_best_axis_1e-16_ohm_m2": 8.38, "resistivity_times_mean_free_path_along_worst_axis_1e-16_ohm_m2": 9.47}, "structure": {"cell": {"a": 5.521, "b": 9.557, "c": 5.503, "beta": 109.32}, "sites": [["Hf", "2a", 0, 0, 0], ["Hf", "4g", 0, 0.3369, 0], ["Hf", "4h", 0, 0.1662, 0.5], ["Ta", "2d", 0, 0.5, 0.5], ["N", "4i", 0.2461, 0, 0.7506], ["N", "8j", 0.2472, 0.1689, 0.248]], "relaxed_in": "r²SCAN", "starting_structure": "a calculated one from the Alexandria database"}, "ground_state": {"method": "r²SCAN", "program": "dft", "energy_above_hull_meV_per_atom": 88, "magnetic_order": "none"}, "notes_on_the_results": {"notes": ["The plasma frequency is 7.32 eV at 2° from [10−1], 6.77 at 2° from [101] and 6.73 along b, with a root mean square of 6.95. On their own k-mesh, these sums have 0.31 states per eV and atom at the Fermi level.", "The resistivity times λ is 8.38 × 10⁻¹⁶ Ω m² at 9° from [10−1], 9.03 at 9° from [101] and 9.47 along b, with a harmonic mean of 8.94."]}, "run_times": {"this_property": ["r²SCAN single point with band energies, 15 runs (12 atoms, 288 k-points): from 16 s (bands at 320 k-points) to 55 s (bands at 1,656 k-points) on 16 vCPUs (AMD EPYC), summing to 9.4 min.", "BoltzTraP2, band interpolation and Boltzmann transport, 3 runs (12 atoms, 6 bands): from 13 s (476 irreducible k-points) to 20 s (1,233 irreducible k-points) on 4 vCPUs (AMD EPYC), summing to 47 s.", "BoltzTraP2, band interpolation and Boltzmann transport, 2 runs (12 atoms, 6 bands): 31 s (3,312 irreducible k-points) and 5.1 min (9,462 irreducible k-points) on 32 vCPUs.", "Together these used 5.5 vCPU-hours."]}}